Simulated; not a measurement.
{"formula": "YMoN3", "space_group": "P2_1/m", "property": "band gap under pressure", "method": {"name": "r²SCAN, from cells of slightly less and more volume with the shape and atoms relaxed, at 0 K", "program": "dft", "known_error": "In our tests of r²SCAN on nine mostly stiff crystals without moments, the gap's dE/d ln V was on average 1.0 eV from the measured one and its dE/dP 7 meV per GPa, though a soft crystal's error per GPa can be many times that."}, "notes": ["The remaining notes are on the crystal's structure and ground state.", "The gap in r²SCAN is typically 20 to 30% too narrow, by our tests."], "structure": {"cell": {"a": 5.565, "b": 3.661, "c": 8.011, "beta": 109.86}, "sites": [["Y", "2e", 0.2186, 0.25, 0.1839], ["Mo", "2e", 0.1603, 0.25, 0.6749], ["N", "2e", 0.0766, 0.25, 0.8789], ["N", "2e", 0.497, 0.25, 0.7317], ["N", "2e", 0.9938, 0.25, 0.3905]], "relaxed_in": "r²SCAN", "starting_structure": "a calculated one from the Alexandria database"}, "values": {"gap_slope_with_pressure_meV_per_GPa": 11.1, "gap_slope_with_log_volume_eV": -1.45, "least_direct_gap_slope_with_log_volume_eV": -2.25, "hydrostatic_bulk_modulus_GPa": 131}, "ground_state": {"method": "r²SCAN", "program": "dft", "energy_above_hull_meV_per_atom": 17, "band_gap_eV": 1.52, "magnetic_order": "none"}, "notes_on_the_results": {"notes": ["With 2% less and more volume (steps of 0.02 in ln V), and the shape and atoms relaxed, the pressure changes by +2.69 and −2.54 GPa, which is a bulk modulus of 131 GPa. Each 1% of volume changes a by 0.43%, b by 0.18% and c by 0.43%, and the angles too.", "The r²SCAN gap changes by +31 meV when squeezed and by −27 meV when stretched, so dE/d ln V is −1.45 eV and dE/dP is 11.1 meV per GPa.", "The least direct gap changes by +48 meV when squeezed and by −42 meV when stretched, so its dE/d ln V is −2.25 eV and its dE/dP is 17.2 meV per GPa.", "The remaining notes are on the crystal's structure and ground state.", "The crystal lies 17 meV per atom above another structure of this formula, one from the Materials Project in space group C2/c."]}, "run_times": {"this_property": ["r²SCAN relaxation in a fixed cell, 9 runs (10 atoms, 240 k-points): from 9 s (3 steps) to 27 s (6 steps) on 16 vCPUs (AMD EPYC), summing to 2.2 min.", "r²SCAN single point with band energies, 3 runs (10 atoms, 60 k-points): from 11 s to 12 s (both of those: bands at 77 k-points) on 4 vCPUs (AMD EPYC), summing to 34 s.", "Together these used 37 vCPU-minutes."]}}